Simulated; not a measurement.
{"material": "amorphous SiO₂/largely crystalline HfO₂ with an oxide layer of 75% Ta and 25% Lu", "family": "dipole layers between amorphous silica and largely crystalline hafnia", "design": {"dopant": "Lu", "codopant": "Ta", "share": 75}, "added_cations_1e14_per_cm2": {"Lu": 1.81, "Ta": 5.44}, "method": "Learned potentials made this structure. NEP89 quenched the two films, and PET-MAD relaxed them, and then, with every mass set to 25 u, melted the middle of the stack at 5000 K, held it at 3200 K for 4.5 ps, cooled it to 1400 K in 9 ps and then to 100 K, and relaxed it. r²SCAN at 500 eV (PAW, Γ point, dipole correction) then relaxed it for up to 12 steps, towards 0.12 eV/Å. Atoms tagged 0 stayed where the potentials put them, and those tagged 2 moved as one body. The undoped stacks' and crystalline oxides' values were calculated beforehand in the DFT code, with the same PAW files. A threshold shift is the vacuum step of a blank, which is the same stack with a layer of HfO₂, less this stack's.", "check_against_measurements": "This method missed its check: for six elements, differences between mean shifts were 0.32 V off, where 0.25 was allowed and predicting no change gives 0.44. That supports a large change's direction, and not its size. The other quantities are unchecked. No measured shift was compared for Lu.", "limits": "There is no silicon channel, gate metal or fixed charge, and the layer was put at the interface by hand. The potentials have no explicit long-range electrostatics. PET-MAD's energies favour large dipoles more than r²SCAN's do, so it probably exaggerates differences between layers. The slab's free faces can set its gap. The melt's height is fixed by an assumed volume for each oxide, which the added thickness mostly repeats.", "note": "This is one small glass. Its step scatters from glass to glass by 0.6 to 1.2 V, depending on the layer, so only the mean of many is a prediction. A state's shares are as the DFT code divides it among the atoms, and another division would give other shares.", "zero_of_the_shifts": "The blank only adds HfO₂ to HfO₂, which should shift nothing, yet its vacuum step lies 0.26 ± 0.05 V from that of the stack with no layer, for an unknown cause. So the zero of these shifts is unsure by about that much, and those from the blank were mostly more negative than the measured ones.", "threshold_shift_of_all_cells_V": {"mean": 0.035, "standard_error": 0.078, "cells": 127, "mean_from_the_stack_with_no_layer": 0.296}, "r2SCAN": {"vacuum_step_hafnia_less_silica_eV": -2.263, "slab_gap_eV": 3.528, "highest_filled_state_shares": {"Si": 0.03, "O": 0.95, "Hf": 0.0, "Lu": 0.02, "Ta": 0.0}, "lowest_empty_state_shares": {"Si": 0.0, "O": 0.34, "Hf": 0.09, "Lu": 0.0, "Ta": 0.57}, "threshold_shift_V": 0.43, "largest_force_left_eV_per_angstrom": 0.253, "dopants": {"Lu": {"effective_coordination_number": 4.72, "oxygen_bond_angstrom": 2.202, "share_of_its_oxygens_on_Si": 0.6, "share_of_its_oxygens_on_Hf": 0.2}, "Ta": {"effective_coordination_number": 5.62, "oxygen_bond_angstrom": 1.983, "share_of_its_oxygens_on_Si": 0.33, "share_of_its_oxygens_on_Hf": 0.47}}, "Si_O_Si_bridges": 41, "oxygens_on_one_Si": 14, "O_O_bonds": 0}, "structure_from_the_learned_potentials": {"cell_angstrom": [10.5, 10.5, 30.0], "elements": "Si O O O O Si O Si O O O O O O O O Si O O O O Si Si O Si Si Si Si O O O O O O O O O Si O O O Si Si O O O Si O Si Si Si Si O O Si O O O O O O O Si Si O O Si Si O Si O O Hf O O O Hf O O Hf O Hf Hf Hf O O O Hf Hf Hf O O O O O O O O O O O Hf O Hf Hf O O O Hf Hf O Hf O Hf O O O O O Hf Hf O O O O O Hf O O O O Hf Hf O Hf O O O O O O O Hf Hf O O O Lu Ta Ta O O O O O Ta Ta O O O Ta O O O O O O Lu Ta O", "tags": "11111001100110100000000001110111011111111100100110011011011010110000000121211111112121121212121212212222112111111121222221222111221221112222122211111111111111111111111111", "positions_angstrom": [[2.722, 0.026, 11.42], [5.52, 4.014, 11.554], [9.101, 7.479, 12.452], [2.897, 9.045, 12.113], [4.097, 0.228, 10.596], [8.188, 0.898, 7.113], [1.486, 5.811, 5.464], [5.442, 2.174, 14.665], [5.984, 3.546, 18.269], [5.612, 6.841, 7.46], [10.018, 4.666, 8.723], [8.173, 3.586, 10.66], [0.492, 5.366, 12.818], [2.063, 1.444, 8.084], [8.886, 9.33, 10.73], [3.98, 1.221, 6.135], [5.26, 0.381, 6.706], [0.76, 6.857, 7.779], [5.217, 0.581, 8.307], [10.128, 4.132, 6.217], [8.543, 2.496, 7.44], [6.962, 6.324, 8.259], [1.515, 7.2, 6.373], [6.756, 0.891, 6.301], [4.861, 9.972, 9.415], [1.938, 8.713, 13.375], [9.601, 2.585, 10.805], [10.036, 5.268, 14.142], [9.312, 0.175, 6.139], [4.344, 2.885, 13.606], [7.101, 5.951, 11.816], [2.81, 4.295, 11.929], [3.102, 7.544, 6.587], [0.458, 9.153, 12.796], [4.294, 1.13, 15.298], [2.488, 9.797, 14.546], [6.28, 9.413, 10.042], [1.289, 4.75, 11.52], [1.574, 10.422, 10.28], [10.21, 1.637, 9.558], [6.484, 5.359, 9.479], [4.289, 4.2, 12.606], [1.259, 4.335, 6.177], [4.125, 8.691, 8.722], [1.417, 5.678, 10.16], [7.865, 5.227, 7.394], [2.407, 1.551, 6.454], [8.589, 9.903, 13.435], [7.821, 6.688, 13.035], [0.943, 5.465, 8.6], [9.067, 4.085, 7.472], [7.791, 9.188, 9.485], [8.456, 5.467, 13.882], [0.387, 9.993, 8.003], [9.409, 9.047, 12.271], [4.425, 5.193, 16.493], [1.448, 0.438, 5.758], [6.73, 1.485, 14.057], [10.038, 3.812, 14.909], [7.754, 7.709, 8.692], [0.403, 3.496, 11.109], [8.077, 10.421, 8.458], [6.897, 4.641, 10.874], [5.821, 4.432, 16.861], [0.643, 8.482, 5.82], [5.111, 9.277, 6.382], [0.287, 9.986, 6.38], [4.492, 8.036, 7.265], [2.027, 2.975, 5.72], [0.948, 0.635, 9.004], [1.867, 4.512, 7.68], [9.303, 1.719, 12.108], [8.502, 9.605, 22.998], [0.748, 2.586, 20.543], [4.621, 9.598, 24.484], [8.574, 0.273, 15.962], [10.21, 0.762, 20.423], [3.533, 2.624, 20.893], [1.784, 6.222, 17.004], [2.294, 6.089, 19.146], [7.012, 7.768, 13.931], [4.985, 7.747, 20.372], [0.667, 0.844, 24.094], [2.391, 9.595, 19.188], [7.387, 0.856, 22.714], [8.815, 6.236, 20.781], [0.302, 1.21, 15.175], [5.919, 0.851, 24.108], [0.63, 4.426, 16.631], [3.259, 6.089, 23.003], [3.557, 9.586, 20.848], [1.812, 9.591, 24.522], [6.039, 9.609, 20.696], [4.622, 6.093, 24.485], [6.004, 9.589, 15.861], [1.814, 6.089, 24.522], [8.778, 9.558, 20.89], [7.067, 6.105, 24.536], [1.817, 2.59, 24.521], [3.599, 6.056, 20.865], [4.672, 4.349, 22.52], [0.67, 7.842, 24.099], [4.668, 0.846, 22.522], [0.669, 4.342, 24.098], [2.165, 2.579, 19.093], [8.947, 0.544, 18.8], [4.624, 2.601, 24.477], [0.879, 4.372, 18.767], [7.682, 6.266, 18.764], [10.198, 7.839, 20.425], [8.998, 2.515, 17.473], [4.956, 0.924, 20.432], [6.46, 0.85, 18.847], [10.049, 4.42, 20.372], [9.914, 0.856, 22.511], [6.129, 2.632, 20.571], [9.919, 7.85, 22.515], [4.672, 7.841, 22.526], [9.872, 9.605, 24.469], [5.918, 4.351, 24.11], [8.505, 6.105, 23.003], [3.518, 7.781, 19.01], [7.39, 7.853, 22.718], [7.067, 2.602, 24.53], [7.064, 9.603, 24.527], [6.413, 7.967, 18.808], [4.896, 4.24, 20.342], [6.062, 5.908, 20.117], [2.141, 0.841, 22.706], [9.873, 6.1, 24.476], [8.732, 2.355, 20.677], [8.503, 2.606, 22.999], [3.258, 9.592, 23.005], [0.855, 9.559, 20.652], [7.484, 9.6, 19.296], [10.492, 6.31, 15.332], [9.916, 4.353, 22.514], [2.145, 7.84, 22.713], [7.389, 4.358, 22.719], [2.141, 4.341, 22.708], [3.476, 0.956, 19.062], [9.875, 2.601, 24.471], [5.92, 7.849, 24.112], [3.257, 2.593, 23.0], [1.001, 7.849, 18.733], [6.935, 5.58, 17.066], [0.195, 9.481, 16.89], [8.854, 1.684, 14.094], [7.69, 2.452, 18.954], [3.247, 5.977, 15.158], [8.965, 8.056, 18.733], [9.641, 5.907, 17.725], [2.384, 1.159, 12.495], [5.997, 3.328, 15.676], [1.326, 2.518, 17.082], [7.68, 9.237, 15.093], [4.043, 9.568, 15.749], [3.143, 9.757, 17.268], [8.67, 8.064, 16.109], [2.161, 7.243, 14.004], [10.256, 0.881, 16.972], [2.144, 4.377, 15.183], [0.962, 0.72, 18.719], [0.841, 6.092, 20.601], [4.331, 5.452, 13.674], [8.296, 4.306, 19.288], [4.064, 7.724, 15.632], [2.313, 1.756, 14.439], [10.369, 7.517, 17.011], [3.388, 4.301, 18.937]]}, "structure_after_r2SCAN": {"cell_angstrom": [10.5, 10.5, 30.0], "elements": "Si O O O O Si O Si O O O O O O O O Si O O O O Si Si O Si Si Si Si O O O O O O O O O Si O O O Si Si O O O Si O Si Si Si Si O O Si O O O O O O O Si Si O O Si Si O Si O O Hf O O O Hf O O Hf O Hf Hf Hf O O O Hf Hf Hf O O O O O O O O O O O Hf O Hf Hf O O O Hf Hf O Hf O Hf O O O O O Hf Hf O O O O O Hf O O O O Hf Hf O Hf O O O O O O O Hf Hf O O O Lu Ta Ta O O O O O Ta Ta O O O Ta O O O O O O Lu Ta O", "tags": "11111001100110100000000001110111011111111100100110011011011010110000000121211111112121121212121212212222112111111121222221222111221221112222122211111111111111111111111111", "positions_angstrom": [[2.71, -0.205, 11.353], [5.478, 3.554, 11.122], [8.851, 7.165, 11.935], [2.939, 8.721, 11.76], [4.085, 0.203, 10.604], [8.188, 0.898, 7.113], [1.486, 5.811, 5.464], [5.523, 1.453, 14.344], [6.16, 2.885, 17.85], [5.612, 6.841, 7.46], [10.018, 4.666, 8.723], [8.153, 3.44, 10.358], [0.508, 5.131, 12.623], [2.063, 1.444, 8.084], [8.997, 9.256, 10.578], [3.98, 1.221, 6.135], [5.26, 0.381, 6.706], [0.76, 6.857, 7.779], [5.217, 0.581, 8.307], [10.128, 4.132, 6.217], [8.543, 2.496, 7.44], [6.962, 6.324, 8.259], [1.515, 7.2, 6.373], [6.756, 0.891, 6.301], [4.861, 9.972, 9.415], [2.065, 8.089, 12.973], [9.534, 2.49, 10.638], [10.111, 5.047, 13.95], [9.312, 0.175, 6.139], [4.597, 2.301, 13.251], [6.964, 5.378, 11.949], [2.835, 3.831, 11.756], [3.102, 7.544, 6.587], [0.526, 8.388, 12.488], [4.288, 0.605, 15.044], [2.543, 9.058, 14.232], [6.294, 9.419, 10.04], [1.364, 4.484, 11.385], [1.534, 10.371, 10.26], [10.146, 1.55, 9.436], [6.476, 5.385, 9.481], [4.37, 3.662, 12.303], [1.259, 4.335, 6.177], [4.125, 8.691, 8.722], [1.51, 5.547, 10.139], [7.865, 5.227, 7.394], [2.407, 1.551, 6.454], [8.839, 9.544, 13.246], [7.761, 6.417, 12.848], [0.943, 5.465, 8.6], [9.067, 4.085, 7.472], [7.796, 9.179, 9.449], [8.566, 5.458, 13.863], [0.387, 9.993, 8.003], [9.482, 8.65, 12.014], [4.658, 4.407, 16.008], [1.448, 0.438, 5.758], [6.728, 0.463, 13.884], [10.07, 3.583, 14.684], [7.754, 7.709, 8.692], [0.392, 3.302, 10.957], [8.077, 10.421, 8.458], [6.837, 4.377, 10.687], [6.055, 3.721, 16.409], [0.643, 8.482, 5.82], [5.111, 9.277, 6.382], [0.287, 9.986, 6.38], [4.492, 8.036, 7.265], [2.027, 2.975, 5.72], [0.948, 0.635, 9.004], [1.867, 4.512, 7.68], [9.127, 1.686, 11.953], [8.754, 8.958, 22.56], [0.97, 1.963, 20.17], [4.873, 8.951, 24.046], [8.619, -0.09, 15.758], [10.404, 0.156, 20.011], [3.775, 1.974, 20.451], [2.255, 5.368, 16.643], [2.508, 5.47, 18.7], [6.948, 7.575, 13.642], [5.188, 7.106, 19.933], [0.919, 0.197, 23.657], [2.544, 8.956, 18.794], [7.639, 0.209, 22.277], [9.035, 5.615, 20.35], [0.299, 0.857, 14.805], [6.17, 0.204, 23.671], [0.792, 3.937, 16.335], [3.511, 5.442, 22.566], [3.782, 8.957, 20.425], [2.064, 8.944, 24.085], [6.245, 8.968, 20.28], [4.873, 5.446, 24.048], [5.964, 9.132, 15.724], [2.065, 5.442, 24.085], [8.979, 8.93, 20.445], [7.318, 5.458, 24.099], [2.068, 1.943, 24.084], [3.838, 5.42, 20.426], [4.923, 3.702, 22.083], [0.921, 7.195, 23.662], [4.919, 0.199, 22.085], [0.92, 3.695, 23.661], [2.379, 1.959, 18.716], [9.072, 0.013, 18.432], [4.876, 1.954, 24.04], [1.059, 3.725, 18.397], [7.872, 5.61, 18.309], [10.402, 7.208, 19.977], [9.272, 2.044, 17.172], [5.141, 0.271, 19.99], [6.609, 0.226, 18.436], [10.244, 3.811, 19.955], [10.166, 0.209, 22.073], [6.37, 2.0, 20.157], [10.17, 7.203, 22.078], [4.923, 7.194, 22.088], [10.123, 8.958, 24.031], [6.17, 3.704, 23.673], [8.756, 5.458, 22.566], [3.691, 7.179, 18.596], [7.641, 7.206, 22.28], [7.319, 1.956, 24.093], [7.316, 8.956, 24.09], [6.591, 7.322, 18.39], [5.115, 3.617, 19.898], [6.276, 5.266, 19.687], [2.392, 0.194, 22.269], [10.124, 5.453, 24.039], [8.952, 1.759, 20.312], [8.754, 1.959, 22.562], [3.509, 8.945, 22.568], [1.045, 8.94, 20.228], [7.635, 8.982, 18.863], [10.747, 6.123, 15.062], [10.168, 3.706, 22.077], [2.397, 7.193, 22.276], [7.641, 3.711, 22.282], [2.393, 3.694, 22.271], [3.649, 0.301, 18.645], [10.127, 1.954, 24.033], [6.172, 7.202, 23.675], [3.509, 1.946, 22.563], [1.143, 7.262, 18.229], [7.152, 4.882, 16.632], [0.262, 9.041, 16.477], [8.86, 1.324, 13.898], [7.855, 1.829, 18.633], [3.418, 5.408, 14.839], [9.093, 7.474, 18.338], [9.84, 5.358, 17.32], [2.331, 0.764, 12.547], [6.346, 2.567, 15.253], [1.569, 1.968, 16.645], [7.579, 9.046, 14.774], [4.028, 8.986, 15.407], [3.044, 9.18, 16.86], [8.578, 7.76, 15.801], [2.46, 6.607, 13.496], [10.384, 0.46, 16.616], [2.224, 3.802, 14.706], [1.117, 0.181, 18.316], [1.055, 5.492, 20.161], [4.532, 4.865, 13.381], [8.45, 3.687, 18.923], [4.178, 7.113, 15.389], [2.367, 1.621, 14.384], [10.226, 7.204, 16.605], [3.588, 3.667, 18.538]]}, "run_times": ["melt and quench of 2 cells with the learned potential PET-MAD, 64 runs (170 atoms): 3,289 to 6,056 s each on 4 vCPUs (AMD EPYC, Intel Xeon).", "r²SCAN relaxation, 127 runs (170 atoms): 133 to 1,243 s each on 16 vCPUs (AMD EPYC, Intel Xeon).", "HSE06 single point, 4 runs (170 atoms): 658 to 1,104 s each on 16 vCPUs (AMD EPYC, Intel Xeon)."]}